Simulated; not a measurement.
{"formula": "Ba3Ga2Ge2", "space_group": "Immm", "property": "relaxed structure and formation energy", "method": {"name": "r²SCAN", "program": "dft", "known_error": "On alloys and other crystals with few anions or none in our tests, it missed measured formation enthalpies by 0.05 eV per atom and volumes by 1.5% on average. Its competing phases and elements may have used any of our builds. Put on one zero, their energies agreed within 0.13 meV per atom in nine of ten, but about one magnetic run in fifty ended in another state."}, "notes": ["A learned potential took the relaxation's first steps, and DFT finished it. No distortion of lower symmetry was looked for, except any that an order of spins or orbitals brings, so the crystal may be unstable against one.", "The hull is built from a list of measured and predicted phases of these elements, in the same method. Most of those were relaxed by a learned potential and then loosely by DFT, which in a few left the potential's cell as it was.", "The states at the Fermi level are averaged over about 0.1 eV.", "A label such as Ba1 counts that element's sites, in the structure's order.", "The formation energy is relative to bcc Ba, α-Ga and diamond Ge.", "Our list of phases has no other structure of this formula, so none was compared."], "values": {"formation_energy_eV_per_atom": -0.68, "energy_above_hull_meV_per_atom": 0, "cohesive_energy_eV_per_atom": 3.47, "band_gap_eV": 0.0, "states_at_fermi_level_per_eV_per_atom": 0.33, "unenhanced_sommerfeld_coefficient_mJ_per_K2_per_mol_of_atoms": 0.78, "density_g_per_cm3": 5.29, "volume_Å3_per_atom": 31.22, "magnetic_order": "none", "dimensions_of_bonding": 3, "is_polar": false, "nearest_neighbours_Å": {"Ga–Ga": 2.47, "Ga–Ge": 2.59, "Ba–Ga": 3.48, "Ba–Ge": 3.48}, "neighbours": {"Ba1": "8 Ga at 3.56 Å, 4 Ge at 3.68 Å and 6 Ba (4 at 4.21 and 2 at 4.33 Å)", "Ba2": "5 Ge (4 at 3.48 and 1 at 3.64 Å), 2 Ga at 3.48 Å and 8 Ba (2 at 4.21, 4 at 4.29 and 2 at 4.33 Å)", "Ga": "1 Ga at 2.47 Å, 2 Ge at 2.59 Å and 6 Ba (2 at 3.48 and 4 at 3.56 Å)", "Ge": "2 Ga at 2.59 Å (114° apart) and 7 Ba (4 at 3.48, 1 at 3.64 and 2 at 3.68 Å)"}, "lowest_mixture_of_other_formulas": [{"formula": "Ba2Ga3Ge", "space_group": "Fmmm", "share_of_atoms": 0.571, "formation_energy_eV_per_atom": -0.638, "structure_is_from": "OQMD"}, {"formula": "BaGe", "space_group": "Cmcm", "share_of_atoms": 0.286, "formation_energy_eV_per_atom": -0.719, "structure_is_from": "the Materials Project"}, {"formula": "Ba2Ge", "space_group": "Pnma", "share_of_atoms": 0.143, "formation_energy_eV_per_atom": -0.64, "structure_is_from": "the Materials Project"}], "energy_above_that_mixture_meV_per_atom": -18}, "structure": {"cell": {"a": 4.332, "b": 5.096, "c": 19.804}, "sites": [["Ba", "2a", 0, 0, 0], ["Ba", "4j", 0.5, 0, 0.1822], ["Ga", "4i", 0, 0, 0.4377], ["Ge", "4j", 0.5, 0, 0.3662]], "relaxed_in": "r²SCAN", "before_relaxation": {"source": "a calculated one, made by putting other elements into a structure from the Materials Project or the Crystallography Open Database and relaxing it with the learned potential PET-OMat", "space_group": "Immm", "cell": {"a": 4.408, "b": 5.087, "c": 19.954}, "sites": [["Ba", "2a", 0, 0, 0], ["Ba", "4j", 0.5, 0, 0.182], ["Ga", "4i", 0, 0, 0.4375], ["Ge", "4j", 0.5, 0, 0.3653]]}}, "notes_on_the_results": {"notes": ["The relaxed crystal is itself among the listed phases, one built by analogy with a form of Ba₃Al₂Ge₂.", "No moments survive from a start with parallel spins."]}, "run_times": {"relaxation_and_ground_state": ["The learned potential PET-MAD, first guess at the structure, which DFT may not use (7 atoms): 12 s on 4 vCPUs (AMD EPYC).", "r²SCAN single point, 4 runs (7 atoms): from 8 s (160 k-points, light settings) to 34 s (480 k-points) on 4 vCPUs (Intel Xeon), summing to 72 s.", "r²SCAN relaxation (7 atoms, 240 k-points, 5 steps): 26 s on 4 vCPUs (Intel Xeon Platinum 8259CL).", "r²SCAN single point with band energies (7 atoms, 200 k-points, bands at 220 k-points): 27 s on 4 vCPUs (Intel Xeon 6975P-C).", "Together these used 9.1 vCPU-minutes."]}}